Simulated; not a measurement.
{"formula": "BaAg2SiTe2Se2", "space_group": "C2", "property": "band gap", "method": {"name": "HSE06, without phonons or spin–orbit coupling, but for the values that name the coupling", "program": "dft", "known_error": "In our tests on 80 compounds of Cu or Ag, HSE06 missed the measured gap by 0.35 eV on average, and was usually too narrow."}, "notes": ["The change that spin–orbit coupling makes to the gap is from HSE06 made self-consistent with it.", "Coordinates of k are in the reciprocal axes of the conventional cell."], "structure": {"cell": {"a": 11.033, "b": 7.252, "c": 7.375, "beta": 129.48}, "sites": [["Ag", "4c", 0.1809, 0, 0.6712], ["Ba", "2a", 0, 0.0465, 0], ["Si", "2b", 0, 0.4889, 0.5], ["Te", "4c", 0.1448, 0.6968, 0.8532], ["Se", "4c", 0.1678, 0.3163, 0.4889]], "relaxed_in": "r²SCAN+rVV10", "starting_structure": "a calculated one from the Open Quantum Materials Database"}, "values": {"band_gap_eV": 0.81, "gap_type": "direct", "valence_top_at": "zone-boundary point k = (1, 0, 0)", "conduction_bottom_at": "zone-boundary point k = (1, 0, 0)", "least_direct_gap_eV": 0.81, "band_gap_with_spin_orbit_eV": 0.82, "least_direct_gap_with_spin_orbit_eV": 0.82}, "ground_state": {"method": "r²SCAN+rVV10", "program": "dft", "energy_above_hull_meV_per_atom": 47, "band_gap_eV": 0.4, "band_gap_with_spin_orbit_eV": 0.41, "magnetic_order": "none"}, "notes_on_the_results": {"notes": ["The coupling changes the ground state's gap by at most a third, and on average narrows its direct gaps by under a third of the least one, so the bands are taken not to be inverted by it."]}, "run_times": {"this_property": ["HSE06 single point with band energies, 3 runs (8 atoms): from 14 s (4×4×4 k-mesh, bands at 1 k-point) to 45 s (45 k-points, bands at 2 k-points) on 16 vCPUs, summing to 83 s.", "HSE06 single point, 3 runs (8 atoms): from 18 s (36 k-points) to 43 s (4×4×4 k-mesh) on 16 vCPUs (Intel Xeon), summing to 89 s.", "HSE06+SOC single point with band energies (8 atoms, 45 k-points, bands at 1 k-point): 4.8 min on 16 vCPUs (Intel Xeon).", "Together these used 2.0 vCPU-hours."]}}